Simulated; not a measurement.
{"property": "capture of carriers at a defect's level", "host": "wurtzite AlN", "formula": "AlN", "space_group": "P6_3mc", "defect": "Ge on a site of Al next to Ti on a site of Al", "symbol": "Ge_Al–Ti_Al", "level": "(+2/+1)", "series": ["Capture at the levels of Ge_Al–Ti_Al in wurtzite AlN", "Capture at the (+2/+1) level of Ge_Al in wurtzite AlN, alone and with a neighbouring defect", "Capture at the (+2/+1) level of Ti_Al in wurtzite AlN, alone and with a neighbouring defect"], "method": "Every value is calculated by DFT, and not measured, in our plane-wave PAW DFT code. Each is under its method's name: the screened hybrid HSE06; DD-r²SCAN, which is r²SCAN with a share of 1/ε∞ = 0.236 of unscreened exact exchange; the middle-range hybrid HISS; or plain r²SCAN, whose gap is too narrow. The cell has 160 sites, on r²SCAN's lattice, with one mean-value k-point and smooth cutoffs centred on 480 eV (HSE06 and HISS) and 510 eV (DD-r²SCAN and r²SCAN). Each charge's start came from a search of many sites, shapes and spins in r²SCAN and HSE06, on an earlier build. HSE06 relaxed those starts. To find two states that a downhill path joins, one charge's structure is then given the other charge and relaxed. Each method relaxed both states at those spins, and followed each along the line through the minima, with closed shells kept unpolarised. Lower electronic states were searched for at both minima's structures, and not at the other points. The points take a looser SCF tolerance than the default, which moved a test's energy by under 0.2 meV. Where the carrier leaves its orbital on the defect, the difference of the two curves is extended as a straight line. Levels have Kumagai and Oba's correction (Phys. Rev. B 89, 195205), and count from that method's own band edges. The ions beyond the cell are added, as a second vibration that a point charge displaces, to the relaxation energies, Huang–Rhys factors, light, barriers and cross-sections. Cross-sections follow Alkauskas, Yan and Van de Walle (Phys. Rev. B 90, 075202), on each method's anharmonic curves. All take HSE06's electron–phonon coupling with the bands within 26 meV of the edge, uncorrected for the cell's charge, and a point charge's Sommerfeld factor at HSE06's harmonic mean mass. That analysis is by our own code. There is no spin–orbit coupling, dispersion term, vibrational entropy or narrowing of the gap by vibrations.", "lab_check": {"result": "This kind missed most of the marks that were set before it was compared with measurements. Only its levels passed. The figures are HSE06's, mostly for Si, Ge and GaN, and no gate oxide or silicon nitride was checked.", "levels": "Passed in HSE06 and DD-r²SCAN, and missed in the other two. 55 of 57 were found, and missed by 0.13 eV on average (10% of the gap), and by up to 0.67. DD-r²SCAN's missed by 0.13, HISS's by 0.18 and r²SCAN's by 0.28. Differences within a host missed by 0.14 eV, which is 90% of their mean size, though those over 0.2 eV had the right sign in 93% of pairs. The only three in oxides (Ga₂O₃ and ZnO) were all about 0.4 eV too shallow (34 to 71% of their depth). HSE06's gaps of GaN and AlN are 8% too narrow, and the other hybrids' 5 to 16% too wide. Oxides' gaps may be further off.", "relaxation_energies": "Missed. 20 were too large by 0.17 eV on average (53% of the measured mean), as an offset and not a factor, and the other hybrids' were larger still. In GaN about 0.07 eV of that comes from how the measured ones are defined. Changes within a host were good to 28%, and those over 0.1 eV had the right sign in 96% of pairs. Ten phonon energies were 37% too low, largely as they leave out the ions beyond the cell.", "light": "Missed. All 16 energies were too low, by 0.45 eV on average (17%; DD-r²SCAN's missed by 12% and HISS's by 11%) and by up to 1.3 in ZnO, though changes over 0.2 eV within a host all had the right sign. Ten widths in GaN were within 11% on average, but their order was unreliable.", "cross_sections": "Missed badly. 30 of 44 got a value. The 16 that release under three times their relaxation energy were off by a median factor of 10, and by up to 10⁵. The other 14 were off by a median factor of about 6,000, and by up to 10¹⁰ or more, nearly all too low, as were all 7 at attractive centres.", "barriers": "Missed. The cross-sections' own had a value for only 11, which missed by 0.02 eV on average, or as much as their size. Of the 16 classical barriers on the curves, 8 were under 0.1 eV, and the rest were 0.12 to 2.3 eV. So a high barrier or a small cross-section here doesn't show that the real capture is slow."}, "known_error": "A random sample, of 69 levels of 25 defects, was repeated in HSE06 in a cell about twice as large, at one k-point. In gaps over 2 eV the levels moved by 0.3% of the gap on average, the relaxation energies by 1.5% of their mean and the barriers by 5% of theirs. In narrower gaps those were 1.3%, 7% and 27%, the last mostly in a few cases. Cross-sections typically moved under twofold, but at worst by over 10⁵ (in Ge). By the later, fuller set of those repeats, about one in nine distances between the minima, and one in seven Huang–Rhys factors, moved by 10% or more. Searching 26 crossings in all coordinates changed their barriers by about 20% of their mean, and lowered 5 by over 0.1 eV. In a small cell, VASP's HSE06 repeated 172 sums of the two relaxation energies to 0.3% of their mean in the wider gaps, and to 0.5% in the narrower. In one more it ended in another electronic state, and was 55% higher. A barrier that rests on an extended curve is rough. Searching 61 defects again, with three times the random moves, found a lower state at 7 of their 183 stable charges (4%).", "definitions": "Q is the mass-weighted distance along the straight line from the higher charge's minimum (x = 0) to the lower's (x = 1). A charge's relaxation energy is its energy at the other's structure above its own minimum. Its phonon energy is from the cell's curvature along Q about that minimum, and its Huang–Rhys factor counts the phonons in its relaxation. A barrier on the curves is the least classical energy at which the two states meet, with the carrier at its band's edge. Tunnelling or a crossing off the line can make a real activation energy far lower, and a repulsive centre's field adds to it. Marcus's is (released − λ)²/4λ, for the mean relaxation energy λ, where the two are within twofold. A capture is inverted if it releases more than the final charge's relaxation energy. Light's energies are vertical ones, between the level and that band's edge. They're given where they lie in the gap and both charges keep the carrier on the defect, and don't show that it glows. A width is at half height, for a Gaussian. It takes one vibration along the line for all those in the cell, and so is narrower than they would give wherever soft and stiff ones both take part. A cross-section is for direct capture by many phonons alone, into one final structure, and is the coefficient over √(3kT/m), with the density-of-states mass. It leaves out capture through excited or hydrogen-like states, other vibrations, Auger capture and light, so a real one can be far larger. The carrier is taken to be in its band, though many oxides trap holes by themselves. A host's atom between the sites, with an empty site beside it, has sometimes just swung aside by about 1 Å, with its bonds whole. A small v is a vacancy.", "notes_with_values_in_HSE06_unless_they_name_another_method": ["Some of these results are doubtful; see the notes after them."], "band_gap_eV": {"HSE06": 5.59, "DD-r²SCAN": 6.65, "HISS": 6.62, "r²SCAN": 4.91}, "level_above_valence_band_eV": {"HSE06": 2.88, "DD-r²SCAN": 3.25, "HISS": 3.01, "r²SCAN": 2.56}, "distance_between_the_minima_u½Å": {"HSE06": 1.17, "DD-r²SCAN": 1.19, "HISS": 1.17, "r²SCAN": 1.18}, "longest_move_of_an_atom_Å": {"HSE06": 0.11, "DD-r²SCAN": 0.11, "HISS": 0.11, "r²SCAN": 0.11}, "part_of_each_relaxation_energy_from_ions_beyond_the_cell_eV": 0.2, "states": [{"charge": 2, "net_spin_μB": 0, "structure_in_HSE06": "One Ti lies on a 4-fold site of Al, with 4 N at 1.89 to 1.97 Å. One Ge lies on a 4-fold site of Al, with 4 N at 1.86 to 1.89 Å. Those two atoms are 3.16 Å apart.", "relaxation_energy_eV": {"HSE06": 0.84, "DD-r²SCAN": 0.89, "HISS": 0.94, "r²SCAN": 0.77}, "phonon_energy_meV": {"HSE06": 65, "DD-r²SCAN": 67, "HISS": 70, "r²SCAN": 61}, "Huang_Rhys_factor": {"HSE06": 12.0, "DD-r²SCAN": 12.0, "HISS": 12.0, "r²SCAN": 11.0}}, {"charge": 1, "net_spin_μB": 1, "structure_in_HSE06": "One Ti lies on a 4-fold site of Al, with 4 N at 1.95 to 2.10 Å. One Ge lies on a 4-fold site of Al, with 4 N at 1.86 to 1.89 Å. Those two atoms are 3.24 Å apart.", "relaxation_energy_eV": {"HSE06": 0.83, "DD-r²SCAN": 0.89, "HISS": 0.94, "r²SCAN": 0.75}, "phonon_energy_meV": {"HSE06": 61, "DD-r²SCAN": 62, "HISS": 66, "r²SCAN": 57}, "Huang_Rhys_factor": {"HSE06": 12.0, "DD-r²SCAN": 13.0, "HISS": 13.0, "r²SCAN": 12.0}}], "electron_capture": {"reaction": "Ge_Al–Ti_Al(+2) + e⁻ → Ge_Al–Ti_Al(+1)", "centre": "attractive", "energy_released_eV": {"HSE06": 2.71, "DD-r²SCAN": 3.4, "HISS": 3.61, "r²SCAN": 2.35}, "Marcus's_barrier_eV": {"HSE06": 1.05, "DD-r²SCAN": 1.76, "HISS": 1.89, "r²SCAN": 0.83}, "emitted_light_eV": {"HSE06": 1.88, "DD-r²SCAN": 2.51, "HISS": 2.66, "r²SCAN": 1.6}, "its_width_at_0_K_eV": {"HSE06": 0.59, "DD-r²SCAN": 0.61, "HISS": 0.64, "r²SCAN": 0.55}, "absorbed_light_that_frees_the_carrier_eV": {"HSE06": 3.55, "DD-r²SCAN": 4.29, "HISS": 4.54, "r²SCAN": 3.12}, "doubts_on_the_cross_section": "In HSE06 the capture releases over three times its relaxation energy, where one vibration gives far too little, and other routes usually take over. An attractive centre often captures much faster through its hydrogen-like states.", "direct_multiphonon_cross_section_at_300_K_cm²": {"HSE06": 2.3e-21, "DD-r²SCAN": "under 1e-24", "HISS": "under 1e-24", "r²SCAN": 3.3e-20}, "in_HSE06": {"coupling_eV_per_u½Å": 0.023, "coupling_taken_at": "Ge_Al–Ti_Al(+1)", "Sommerfeld_factor_at_300_K": 22.0, "coefficient_at_300_K_cm³_per_s": 4.9e-14, "cross_section_cm²": {"150 K": 2.2e-21, "450 K": 5.5e-21}, "its_activation_energy_near_300_K_eV": 0.03}}, "hole_capture": {"reaction": "Ge_Al–Ti_Al(+1) + h⁺ → Ge_Al–Ti_Al(+2)", "centre": "repulsive", "energy_released_eV": {"HSE06": 2.88, "DD-r²SCAN": 3.25, "HISS": 3.01, "r²SCAN": 2.56}, "Marcus's_barrier_eV": {"HSE06": 1.25, "DD-r²SCAN": 1.57, "HISS": 1.14, "r²SCAN": 1.06}, "emitted_light_eV": {"HSE06": 2.04, "DD-r²SCAN": 2.36, "HISS": 2.07, "r²SCAN": 1.79}, "its_width_at_0_K_eV": {"HSE06": 0.58, "DD-r²SCAN": 0.6, "HISS": 0.62, "r²SCAN": 0.55}, "absorbed_light_that_frees_the_carrier_eV": {"HSE06": 3.72, "DD-r²SCAN": 4.14, "HISS": 3.95, "r²SCAN": 3.31}, "doubts_on_the_cross_section": "In HSE06 the capture releases over three times its relaxation energy, where one vibration gives far too little, and other routes usually take over.", "direct_multiphonon_cross_section_at_300_K_cm²": {"HSE06": "under 1e-24", "DD-r²SCAN": "under 1e-24", "HISS": "under 1e-24", "r²SCAN": "under 1e-24"}, "in_HSE06": {"coupling_eV_per_u½Å": 0.0034, "coupling_taken_at": "Ge_Al–Ti_Al(+2)", "Sommerfeld_factor_at_300_K": 0.0011}}, "agreement_between_methods": {"the_level_lies": {"in the gap's upper half": "HSE06 and r²SCAN", "in the gap's lower half": "DD-r²SCAN and HISS"}, "the_lower_barrier_on_the_curves_is": {"the electron's": "HSE06 and r²SCAN", "the hole's": "DD-r²SCAN and HISS"}, "the_electron's_capture_is": {"inverted": "HSE06, DD-r²SCAN, HISS and r²SCAN"}, "the_hole's_capture_is": {"inverted": "HSE06, DD-r²SCAN, HISS and r²SCAN"}, "range_of_λ_among_the_hybrids_as_percent_of_its_mean": 12}, "atoms_in_HSE06": {"orbital_that_takes_the_carrier": "By Löwdin's projections at x = 0.5 and one k-point, which can make like atoms differ, it has 82% on Ti1 (mostly d), and 0% on the half of the atoms that is furthest from the defect.", "bonds_and_near_distances_that_change_most_Å_from_+2_to_+1": ["N6–Ti1 1.972 → 2.105", "N7–Ti1 1.899 → 2.025", "N8–Ti1 2.966 → 2.849", "Al1–N7 1.947 → 1.887", "N5–Ti1 1.893 → 1.948", "N4–Ti1 1.893 → 1.948"], "columns": "atom | place at x = 0, in Å from the defect's middle | move to x = 1, in Å | moments at x = 0 and 1, in μB | Bader charges likewise", "nearest_atoms": ["N3 | 0.00 -0.89 3.16 | 0.00 -0.01 0.01 | 0.00 0.00 | -2.20 -2.22", "N6 | 0.00 0.88 0.68 | 0.00 0.01 0.05 | 0.00 0.02 | -2.01 -2.08", "N7 | 0.00 -0.91 -1.81 | 0.00 -0.08 -0.02 | 0.00 0.03 | -2.19 -2.33", "N8 | 0.00 0.91 -4.26 | 0.00 0.00 0.04 | 0.00 0.00 | -2.48 -2.47", "Al1 | 0.00 -0.91 -3.76 | 0.00 -0.02 0.04 | 0.00 0.01 | 2.49 2.48"]}, "curves_in_HSE06": {"columns": "x | Q in u½Å | the cell's energy in eV above its own minimum, of Ge_Al–Ti_Al(+2) | of Ge_Al–Ti_Al(+1). Brackets mark a point that the curve leaves out, as one charge's electrons are changing their state there or before it, and a dash one that wasn't obtained.", "points": ["-1.79 | -2.09 | 2.617 | (5.092)", "-1.34 | -1.57 | 1.416 | 3.624", "-0.90 | -1.05 | 0.615 | 2.368", "-0.46 | -0.53 | 0.151 | 1.367", "0.00 | 0.00 | 0.000 | 0.634", "0.25 | 0.29 | 0.043 | 0.353", "0.50 | 0.58 | 0.167 | 0.155", "0.75 | 0.88 | 0.368 | 0.038", "1.00 | 1.17 | 0.640 | 0.000", "1.48 | 1.72 | 1.341 | 0.134", "2.01 | 2.35 | 2.385 | 0.590", "2.57 | 3.01 | 3.736 | 1.388", "3.18 | 3.71 | 5.450 | 2.587"]}, "host_crystal": {"primitive_cell_Å": ["3.1071 0.0000 0.0000", "-1.5536 2.6908 0.0000", "0.0000 0.0000 4.9789"], "supercell_matrix": [[-4, 0, 0], [1, -2, 2], [2, 5, 0]], "nearest_image_Å": 12.4, "means_over_directions_in_r²SCAN": {"optical_permittivity": 4.24, "static_permittivity": 8.23, "mean_longitudinal_optical_phonon_meV": 113}, "masses_of_one_band_and_valley_in_HSE06": {"electron": {"density_of_states": 0.3, "harmonic_mean": 0.3}, "hole": {"density_of_states": 1.6, "harmonic_mean": 0.64}}}, "notes_on_the_results": {"notes_with_values_in_HSE06_unless_they_name_another_method": ["In the search for starts this pair at +2 lay above its separated parts at every Fermi level, so there it isn't bound, and would last only while they can't move."]}, "run_times": ["HSE06 relaxation and search for lower electronic states in our DFT code, 3 runs (160 atoms): 16 to 28 s each on one H100.", "HSE06 in our DFT code: both charges' relaxations, the points of both curves, and the searches for lower electronic states (160 atoms): 159 s on one H100.", "HSE06 relaxation of the perfect supercell, and band edges in the primitive cell, in our DFT code (160 atoms): 16 s on one H200.", "HSE06 electron–phonon couplings with the band edges in our DFT code (160 atoms): 93 s on one H100.", "DD-r²SCAN in our DFT code: both charges' relaxations, the points of both curves, and the searches for lower electronic states (160 atoms): 251 s on one H100.", "DD-r²SCAN relaxation of the perfect supercell, and band edges in the primitive cell, in our DFT code (160 atoms): 17 s on one H200.", "HISS in our DFT code: both charges' relaxations, the points of both curves, and the searches for lower electronic states (160 atoms): 210 s on one H100.", "HISS relaxation of the perfect supercell, and band edges in the primitive cell, in our DFT code (160 atoms): 34 s on one H200.", "r²SCAN in our DFT code: both charges' relaxations, the points of both curves, and the searches for lower electronic states (160 atoms): 587 s on 32 vCPUs (AMD EPYC 9755).", "r²SCAN relaxation of the perfect supercell, and band edges in the primitive cell, in our DFT code (160 atoms): 12 s on one H200."]}